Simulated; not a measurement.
{"formula": "Ag2ZnIn2S5", "space_group": "Cm", "property": "point defect", "of": {"defect": "In on Zn's site"}, "method": {"name": "HSE06 supercell at one k-point, with the atoms held where r²SCAN left them after a search in PBEsol, and corrected for its size", "program": "VASP 6.6.1, with our DFT code for the band gap and the permittivities, and pydefect 0.10.1 for the correction", "known_error": "This sort of defect wasn't checked systematically, but donors' levels deeper than 0.1 eV were 0.3 eV from measured ones on average, and anion vacancies' 0.5 eV."}, "notes": ["Charges from +1 to −1 were calculated, in a supercell of 50 atoms whose images lie 9.9 Å apart. There, at one mean-value k-point, away from Γ, VASP relaxed twelve defect structures with PBEsol, and then, with r²SCAN, the best at each charge that the defect held. A relaxation stops, often at its first step in the second functional, once it is predicted to gain under 4 meV more in the first or 8 meV in the second, and that gain is counted. One that runs out of steps may have up to 50 meV left. The size correction (after Kumagai and Oba) uses a static permittivity of 9.2 to 10.2 by axis.", "Only the nearest neighbours are listed, so longer bonds may be left out.", "A shallow level's depth isn't the hybrid's own, since the model takes its mass and permittivity from the study in r²SCAN.", "The remaining notes are on the crystal's structure and ground state.", "r²SCAN puts Cu's and Ag's filled d levels too high, so such a compound's gap is typically 0.6 to 1.1 eV too narrow, and can close."], "structure": {"cell": {"a": 20.972, "b": 3.984, "c": 5.849, "beta": 106.12}, "sites": [["Ag", "2a", 0, 0, 0], ["Ag", "2a", 0.2118, 0, 0.206], ["Zn", "2a", 0.4117, 0, 0.4127], ["In", "2a", 0.6032, 0, 0.6118], ["In", "2a", 0.8092, 0, 0.8003], ["S", "2a", 0.1066, 0, 0.8678], ["S", "2a", 0.3167, 0, 0.067], ["S", "2a", 0.5033, 0, 0.2746], ["S", "2a", 0.7061, 0, 0.4747], ["S", "2a", 0.903, 0, 0.6209]], "relaxed_in": "r²SCAN", "starting_structure": "a calculated one, made by putting other elements into a structure from the Materials Project or the Crystallography Open Database and relaxing it with the learned potential PET-OMat"}, "values": {"host_band_gap_eV": 1.24, "stable_charges": [1, 0], "transition_levels": [{"charges": "+1/0", "above_valence_band_eV": 1.22, "below_conduction_band_eV": 0.02, "kind": "shallow donor"}]}, "ground_state": {"method": "r²SCAN", "program": "our DFT code", "energy_above_hull_meV_per_atom": 21, "magnetic_order": "none"}, "notes_on_the_results": {"notes": ["VASP then ran HSE06 on two of the defect's structures and on the perfect cell, with the atoms held. Those are the states that were stable in r²SCAN or might become so, and the hybrid hasn't tested any other charge. The valence-band top is the perfect cell's highest level, moved by r²SCAN's step from its k-point to the true top, and the gap of 1.2 eV is HSE06's by our DFT code.", "As the Fermi level rises through the gap, the defect's charge goes from +1 to 0. (+1/0) is shallow: no deeper state of its electron was found, and a hydrogen-like model with a calculated band mass of 0.16 free-electron masses binds it by roughly 0.023 eV. No negative state was found to be stable in the gap.", "Counting from the valence-band top, the study from r²SCAN's energies, in the same gap, has (+1/0) shallow, about 0.023 eV from the conduction-band bottom by a hydrogen-like model.", "At a charge of +1, it has 4 S at 2.41 to 2.52 Å, where Zn had 4 S at 2.28 to 2.41 Å.", "At a charge of −1 the extra electrons spread widely from each of the search's usual starting structures that settled in PBEsol, whose conduction band lies too low. So four distorted starting structures were relaxed again at a k-point where that band lies 0.42 eV higher. The lowest structure that kept those electrons localised was relaxed in r²SCAN at the usual k-point, and kept them there too."]}, "run_times": {"this_property": ["Our DFT code, r²SCAN single point (10 atoms, 40 k-points): 11 s on 4 vCPUs (Intel Xeon Platinum 8259CL).", "Our DFT code, HSE06 single point (10 atoms, 100 k-points): 4.2 min on 16 vCPUs (AMD EPYC).", "Our DFT code, r²SCAN single point with band energies (10 atoms, 100 k-points, bands at 4 k-points): 17 s on 4 vCPUs (AMD EPYC).", "Our DFT code, r²SCAN DFPT Γ-point phonons, permittivity and Born charges with their ground state (10 atoms, 160 k-points, further k-points of its own for the field's response): 12 min on 4 vCPUs (Intel Xeon Platinum 8124M).", "pydefect, finite-size charge corrections, 18 runs: 2 to 3 s each on 4 vCPUs, summing to 47 s.", "Its runs, timed or not, include those on the perfect crystal, and the semilocal search for the defect's structures."]}}